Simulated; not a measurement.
{"formula": "ZrSiO4", "space_group": "I4_1/amd", "property": "a dopant's or impurity's charge states, levels and formation energy", "of": {"defect": "V on Zr's site"}, "series": ["Guests on Zr's site in ZrSiO4 (I4_1/amd)", "V on Zr's site in different crystals"], "results": {"r²SCAN": {"method": {"name": "r²SCAN supercell at one k-point, searched from several starting structures in PBEsol, corrected for its size, and set against HSE06's band edges, with the energies of the states that are stable or nearly so from a larger supercell of 252 atoms", "program": "VASP 6.6.1 for the supercells and the alignment of the band edges, and our DFT code for the host's permittivities, gap in HSE06 and competing phases, with our own scripts for the search, the relaxations and the size correction", "known_error": "As it's run here, against 45 measured levels of 3d metals on a site (19 in Si or Ge), this method was 0.21 eV off on average, or 17% of the gap (101% at worst), and mostly too high, where guessing mid-gap is 24% off. Any that it didn't find in the gap (8) count as at its edge. That missed our pass mark, since it often mistook the change from one guest to another. As it's run here, 30 levels of 3d metals were 0.19 eV from measured ones on average, or 22% of their mean depth, and mostly too high. Any that it didn't find in the gap (1) count as at its edge. The tests of the method as it's run here weren't blind: the calculation, and our rules for which values count, were refined after results on those cases had been seen, though nothing was fitted to them. With earlier builds and no larger supercell, a blind test passed our mark on 28 levels of Ti to Cu, nearly all in tetrahedral semiconductors, whose depths were 0.18 eV from measured ones on average (21% of the mean depth), though both in gaps of over 3.5 eV were 0.8 eV too high. Formation energies were checked only for 8 interstitial 3d metals in Si, and were 0.43 eV (16%) from measured ones on average, and mostly too low.", "formation_energies": "They are VASP's, all lowered by 0.10 eV, which is our DFT code's difference from it on single points at a charge of −1, each with its own elements. That is because VASP's PAW files here are lighter."}, "values": {"host_band_gap_in_HSE06_eV": 6.45, "stable_charges": [1, 0, -1, -2], "transition_levels": [{"charges": "+1/0", "above_valence_band_eV": 1.8, "below_conduction_band_eV": 4.65}, {"charges": "0/-1", "above_valence_band_eV": 2.91, "below_conduction_band_eV": 3.54}, {"charges": "-1/-2", "above_valence_band_eV": 5.12, "below_conduction_band_eV": 1.33}], "formation_energy_with_fermi_level_at_valence_band_top_eV": {"+1": 0.14, "0": 1.94, "-1": 4.85, "-2": 9.97}, "formation_energy_with_fermi_level_in_mid_gap_eV": 1.63, "growth_for_these_energies": {"favours_the_defect": "most", "chemical_potentials_from_elements_at_0_K_eV": {"V": -3.58, "Zr": -7.12}, "in_equilibrium_with": ["solid VO₂ (structure from our own calculations)", "solid SiO₂ from the Materials Project"]}, "unpaired_electrons": {"+1": 0, "0": 1, "-1": 2, "-2": 3}, "capture_of_a_carrier": {"charge_before": 0, "captures": "electron", "zero_phonon_line_eV": 3.54, "relaxation_energy_eV": 1.21, "mean_phonon_energy_meV": 66, "huang_rhys_factor": 18.2, "classical_barrier_to_nonradiative_capture_eV": 1.12, "emission_peak_if_radiative_eV": 2.33, "emission_width_at_300_K_eV": 0.72}, "further_charges_may_be_stable": true}, "bader_charges": {"method": "Bader's partition of r²SCAN's density in our DFT code, on VASP's structures and spins, in units of e. They are usually much smaller than formal charges.", "by_the_cell's_charge": {"+1": {"guest": 2.39, "atom_that_it_replaces": 2.77, "nearest_neighbours": [{"element": "O", "count": 8, "mean_charge": -1.4, "in_the_perfect_crystal": -1.52}]}, "0": {"guest": 2.27, "atom_that_it_replaces": 2.77, "nearest_neighbours": [{"element": "O", "count": 8, "mean_charge": -1.46, "in_the_perfect_crystal": -1.52}]}, "−1": {"guest": 2.03, "atom_that_it_replaces": 2.77, "nearest_neighbours": [{"element": "O", "count": 7, "mean_charge": -1.51, "in_the_perfect_crystal": -1.52}]}, "−2": {"guest": 1.6, "atom_that_it_replaces": 2.77, "nearest_neighbours": [{"element": "O", "count": 6, "mean_charge": -1.54, "in_the_perfect_crystal": -1.52}]}}}, "second_code": {"method": "Our DFT code repeated the stable states in r²SCAN as single points on VASP's structures and spins, with its own PAW files and its own energies of the elements. It then searched each for a lower electronic state, with the spin free and the atoms held. The structures, the band edges, any change in a larger supercell and any hydrogen-like estimate are taken from the first calculation, so those aren't checked.", "levels_above_valence_band": {"(+1/0)": {"VASP_eV": 1.8, "dft_eV": 1.79, "difference_as_percent_of_the_gap": -0.1}, "(0/−1)": {"VASP_eV": 2.91, "dft_eV": 2.92, "difference_as_percent_of_the_gap": 0.2}, "(−1/−2)": {"VASP_eV": 5.12, "dft_eV": 5.13, "difference_as_percent_of_the_gap": 0.1}}, "formation_energy_from_the_elements_in_mid_gap": {"VASP_eV": 5.28, "dft_eV": 5.17, "difference_as_percent": -2.0}, "search_by_charge": {"+1": "It found no state more than 0.05 eV lower.", "0": "It found no state more than 0.05 eV lower.", "−1": "It found no state more than 0.05 eV lower.", "−2": "It found no state more than 0.05 eV lower."}}, "g0w0": {"method": "Our DFT code ran G₀W₀ from r²SCAN, without spin–orbit coupling, on the host's own cell, with a k-mesh of 3×3×3, and on the defect's closed shells, with the supercell's 96 sites and one k-point. A closed shell's quasiparticle gives the level with the atoms held, and our own code corrects that for the cell's size, taking its charge as a point. VASP's energy of the relaxation that follows is added where an electron leaves, and subtracted where one arrives. A level that takes several electrons at once is the mean of its steps. These levels weren't converged in the cell's size or checked against measurements, and a d or f level can depend strongly on the functional from which G₀W₀ starts.", "host's_gap_eV": 7.19, "levels": {"(+1/0)": {"r²SCAN's_level_as_percent_of_HSE06's_gap": 28, "G₀W₀'s_level_above_its_valence_band_eV": 1.91, "as_percent_of_its_gap": 27, "steps": [{"from_charge": 1, "to_charge": 0, "G₀W₀'s_level_with_the_atoms_held_eV": 2.59, "r²SCAN's_relaxation_energy_eV": 0.69, "change_in_a_larger_supercell_eV": 0.01}]}}}}, "HSE06": {"method": {"name": "HSE06 supercell at one k-point, with the atoms relaxed from where r²SCAN left them after a search in PBEsol, and corrected for its size, with r²SCAN's changes of energy in a larger supercell of 252 atoms", "program": "Our DFT code, after the semilocal runs in VASP 6.6.1, with our own scripts for the search, the relaxations and the size correction", "known_error": "As it's run here, against 45 measured levels of 3d metals on a site (19 in Si or Ge), this method was 0.18 eV off on average, or 16% of the gap (101% at worst), where guessing mid-gap is 24% off. Any that it didn't find in the gap (7) count as at its edge. That missed our pass mark, since it often mistook the change from one guest to another. As it's run here, 30 levels of 3d metals were 0.18 eV from measured ones on average, or 21% of their mean depth. Any that it didn't find in the gap (5) count as at its edge. The tests of the method as it's run here weren't blind: the calculation, and our rules for which values count, were refined after results on those cases had been seen, though nothing was fitted to them."}, "values": {"host_band_gap_eV": 6.46, "stable_charges": [1, 0, -1, -2], "transition_levels": [{"charges": "+1/0", "above_valence_band_eV": 1.09, "below_conduction_band_eV": 5.37}, {"charges": "0/-1", "above_valence_band_eV": 2.41, "below_conduction_band_eV": 4.05}, {"charges": "-1/-2", "above_valence_band_eV": 5.0, "below_conduction_band_eV": 1.45}], "capture_of_a_carrier": {"charge_before": 0, "captures": "electron", "zero_phonon_line_eV": 4.05, "relaxation_energy_eV": 1.35, "mean_phonon_energy_meV": 69, "huang_rhys_factor": 19.7, "classical_barrier_to_nonradiative_capture_eV": 1.35, "emission_peak_if_radiative_eV": 2.7, "emission_width_at_300_K_eV": 0.77}}}, "DD-RSH-CAM": {"method": {"name": "DD-RSH-CAM supercell at one k-point, with the atoms relaxed from where r²SCAN left them after a search in PBEsol, and corrected for its size, with r²SCAN's changes of energy in a larger supercell of 252 atoms", "program": "Our DFT code, after the semilocal runs in VASP 6.6.1, with our own scripts for the search, the relaxations and the size correction", "known_error": "As it's run here, against 42 measured levels of 3d metals on a site (19 in Si or Ge), this method was 0.23 eV off on average, or 19% of the gap (89% at worst), where guessing mid-gap is 24% off. Any that it didn't find in the gap (7) count as at its edge. That missed our pass mark, since it often mistook the change from one guest to another. It gave no value for 3 more. As it's run here, 27 levels of 3d metals were 0.44 eV from measured ones on average, or 51% of their mean depth. We count that as a miss. Any that it didn't find in the gap (7) count as at its edge. It gave no value for 3 more, which may be the harder ones. The tests of the method as it's run here weren't blind: the calculation, and our rules for which values count, were refined after results on those cases had been seen, though nothing was fitted to them."}, "values": {"host_band_gap_eV": 8.0, "stable_charges": [1, 0, -1, -2, -3], "transition_levels": [{"charges": "+1/0", "above_valence_band_eV": 1.03, "below_conduction_band_eV": 6.96}, {"charges": "0/-1", "above_valence_band_eV": 2.51, "below_conduction_band_eV": 5.49}, {"charges": "-1/-2", "above_valence_band_eV": 5.75, "below_conduction_band_eV": 2.25}, {"charges": "-2/-3", "above_valence_band_eV": 7.65, "below_conduction_band_eV": 0.34}], "capture_of_a_carrier": {"charge_before": 0, "captures": "electron", "zero_phonon_line_eV": 5.49, "relaxation_energy_eV": 1.47, "mean_phonon_energy_meV": 73, "huang_rhys_factor": 20.2, "classical_barrier_to_nonradiative_capture_eV": 2.75, "emission_peak_if_radiative_eV": 4.02, "emission_width_at_300_K_eV": 0.82}}}}, "agreement": "The functionals r²SCAN, HSE06 and DD-RSH-CAM agree that this defect can turn positive (a donor level) or negative (an acceptor level), but not on its charges: in r²SCAN and HSE06 it is stable at a charge of +1, 0, −1 and −2; in DD-RSH-CAM at +1, 0, −1, −2 and −3. A level counts here however deep it is, and needn't dope the crystal. Further charges may be stable in r²SCAN. Of the levels that can be compared, (+1/0) differs most: r²SCAN, HSE06 and DD-RSH-CAM put it 28%, 17% and 13% of the way up their gaps, and differ by 15% of the gap. These results aren't independent: the hybrids start from r²SCAN's structures and spins, or from each other's, and try no other charge, and r²SCAN takes HSE06's band edges. At a charge of −3 their spins differ, with a net moment of 0 μB in r²SCAN, 4 μB in HSE06 and 4 μB in DD-RSH-CAM.", "formation_energy_from_the_elements_in_mid_gap": {"about": "The guest comes from its element at 0 K, and any atom that it replaces returns to its own, so no compound limits their chemical potentials. The Fermi level is in the middle of HSE06's gap, and each method has its own lowest charge there. The elements have r²SCAN's structures and magnetic orders in each method, but for weak moments and moves worth under 0.05 eV, and any change that r²SCAN found in a larger supercell is added in each. Unless it's noted otherwise, the r²SCAN and rev-vdW-DF2 values are VASP's, shifted by our DFT code's difference from it on single points in r²SCAN. The HSE06 value comes from the same code and supercells as its levels, with no dispersion forces. The rev-vdW-DF2 value comes from single points in VASP on r²SCAN's structures and spins, at each charge within 0.5 eV of the lowest in r²SCAN. HSE06's and rev-vdW-DF2's formation energies haven't been checked against measurements. The charge in mid-gap is −1 in r²SCAN, −1 in HSE06, 0 in rev-vdW-DF2. HSE06's value rests on elemental V and Zr, and a hybrid is poorly suited to a metal with partly filled d bands.", "r²SCAN": {"program": "VASP, shifted towards our DFT code", "charge": -1, "energy_eV": 5.17}, "HSE06": {"program": "our DFT code", "charge": -1, "energy_eV": 4.4, "by_charge_with_fermi_level_at_valence_band_top_eV": {"+1": 4.13, "0": 5.21, "−1": 7.63, "−2": 12.63}}, "rev-vdW-DF2": {"program": "VASP, shifted towards our DFT code", "charge": 0, "energy_eV": 5.39}, "agreement": {"on_the_sign": "they agree", "spread_eV": 0.99, "spread_as_percent_of_the_mean_size": 20}}, "explaining_quantities": {"about": "These are for the first supercell, and the charges that came out stable, except those whose energy is only an estimate. Each functional relaxes from the last one's structure, and stops once it's predicted to gain under 8 meV more (16 in r²SCAN, after its first step), so distances may be a few hundredths of an Å off its own minimum, or still the last one's. One k-point can split bonds that should be equal, by as much as 6% for a soft centre in a narrow gap, and so a splitting of that size doesn't show a real distortion. A guest's move off its site may be false too. Orbitals are Kohn–Sham ones at the supercell's one k-point, which misses the band edges, and count from that functional's own valence-band top with no correction for the cell's charge, so they aren't transition levels. The nearest atoms needn't all be bonded.", "host_band_edges_on_r²SCAN's_structure_with_the_mean_potentials_aligned": {"r²SCAN": {"valence_band_top_eV": 0.0, "conduction_band_bottom_eV": 5.23}, "HSE06": {"valence_band_top_eV": -0.82, "conduction_band_bottom_eV": 5.63}}, "host_static_permittivity_in_r²SCAN_principal_values": [11.9, 12.6, 12.6], "r²SCAN": {"moments_and_shares": "within VASP's atomic spheres", "nearest_atoms_of_the_replaced_atom_Å": {"O": [2.13, 2.13, 2.13, 2.13, 2.28, 2.28, 2.28, 2.28]}, "by_charge": {"+1": {"no_atom_moved_in_this_functional": true, "nearest_atoms_Å": {"O": [1.98, 1.99, 1.99, 2.0, 2.17, 2.18, 2.18, 2.18]}, "guest_off_its_site_Å": 0.01, "largest_move_of_a_host_atom_Å": 0.15, "the_cell's_moment_μB": 0, "highest_filled_orbital": {"eV": -0.01, "percent_on_the_guest": 0}, "lowest_empty_orbital": {"eV": 1.37, "percent_on_the_guest": 81}}, "0": {"no_atom_moved_in_this_functional": true, "nearest_atoms_Å": {"O": [2.06, 2.06, 2.06, 2.06, 2.18, 2.18, 2.18, 2.18]}, "guest_off_its_site_Å": 0.0, "largest_move_of_a_host_atom_Å": 0.1, "the_cell's_moment_μB": 1, "moment_on_the_guest_μB": 1.05, "highest_filled_orbital": {"eV": 1.03, "percent_on_the_guest": 76}, "lowest_empty_orbital": {"eV": 2.43, "percent_on_the_guest": 78}}, "-1": {"nearest_atoms_Å": {"O": [2.03, 2.12, 2.12, 2.15, 2.15, 2.17, 2.26, 2.73]}, "guest_off_its_site_Å": 0.19, "largest_move_of_a_host_atom_Å": 0.27, "the_cell's_moment_μB": 2, "moment_on_the_guest_μB": 1.87, "highest_filled_orbital": {"eV": 2.02, "percent_on_the_guest": 86}, "lowest_empty_orbital": {"eV": 3.86, "percent_on_the_guest": 84}}, "-2": {"nearest_atoms_Å": {"O": [2.12, 2.12, 2.15, 2.16, 2.22, 2.23, 2.74], "Si": [2.73]}, "guest_off_its_site_Å": 0.31, "largest_move_of_a_host_atom_Å": 0.21, "the_cell's_moment_μB": 3, "moment_on_the_guest_μB": 2.64, "highest_filled_orbital": {"eV": 4.38, "percent_on_the_guest": 90}, "lowest_empty_orbital": {"eV": 5.25, "percent_on_the_guest": 0}}}}, "HSE06": {"moments_and_shares": "Hirshfeld's and Voronoi's, in our DFT code", "nearest_atoms_of_the_replaced_atom_Å": {"O": [2.14, 2.14, 2.14, 2.14, 2.27, 2.27, 2.27, 2.27]}, "by_charge": {"+1": {"nearest_atoms_Å": {"O": [1.97, 1.97, 1.97, 1.97, 2.15, 2.16, 2.16, 2.16]}, "guest_off_its_site_Å": 0.0, "largest_move_of_a_host_atom_Å": 0.18, "the_cell's_moment_μB": 0, "highest_filled_orbital": {"eV": 0.0, "percent_on_the_guest": 0}, "lowest_empty_orbital": {"eV": 2.65, "percent_on_the_guest": 73}}, "0": {"nearest_atoms_Å": {"O": [2.06, 2.06, 2.06, 2.07, 2.17, 2.17, 2.17, 2.17]}, "guest_off_its_site_Å": 0.0, "largest_move_of_a_host_atom_Å": 0.1, "the_cell's_moment_μB": 1, "moment_on_the_guest_μB": 1.02, "highest_filled_orbital": {"eV": 0.26, "percent_on_the_guest": 42}, "lowest_empty_orbital": {"eV": 3.85, "percent_on_the_guest": 72}}, "-1": {"nearest_atoms_Å": {"O": [2.02, 2.13, 2.13, 2.14, 2.14, 2.18, 2.26, 2.74]}, "guest_off_its_site_Å": 0.2, "largest_move_of_a_host_atom_Å": 0.27, "the_cell's_moment_μB": 2, "moment_on_the_guest_μB": 1.85, "highest_filled_orbital": {"eV": 1.29, "percent_on_the_guest": 69}, "lowest_empty_orbital": {"eV": 5.53, "percent_on_the_guest": 78}}, "-2": {"nearest_atoms_Å": {"O": [2.14, 2.14, 2.15, 2.16, 2.24, 2.25, 2.75], "Si": [2.72]}, "guest_off_its_site_Å": 0.32, "largest_move_of_a_host_atom_Å": 0.21, "the_cell's_moment_μB": 3, "moment_on_the_guest_μB": 2.67, "highest_filled_orbital": {"eV": 4.07, "percent_on_the_guest": 83}, "lowest_empty_orbital": {"eV": 6.47, "percent_on_the_guest": 0}}}}, "DD-RSH-CAM": {"moments_and_shares": "Hirshfeld's and Voronoi's, in our DFT code", "nearest_atoms_of_the_replaced_atom_Å": {"O": [2.14, 2.14, 2.14, 2.14, 2.27, 2.27, 2.27, 2.27]}, "by_charge": {"+1": {"nearest_atoms_Å": {"O": [1.96, 1.97, 1.97, 1.97, 2.14, 2.15, 2.15, 2.15]}, "guest_off_its_site_Å": 0.0, "largest_move_of_a_host_atom_Å": 0.19, "the_cell's_moment_μB": 0, "highest_filled_orbital": {"eV": 0.01, "percent_on_the_guest": 0}, "lowest_empty_orbital": {"eV": 4.19, "percent_on_the_guest": 76}}, "0": {"nearest_atoms_Å": {"O": [2.07, 2.07, 2.07, 2.07, 2.16, 2.16, 2.16, 2.16]}, "guest_off_its_site_Å": 0.0, "largest_move_of_a_host_atom_Å": 0.11, "the_cell's_moment_μB": 1, "moment_on_the_guest_μB": 1.05, "highest_filled_orbital": {"eV": 0.04, "percent_on_the_guest": 0}, "lowest_empty_orbital": {"eV": 5.42, "percent_on_the_guest": 73}}, "-1": {"nearest_atoms_Å": {"O": [2.02, 2.15, 2.15, 2.15, 2.15, 2.2, 2.26, 2.72]}, "guest_off_its_site_Å": 0.2, "largest_move_of_a_host_atom_Å": 0.26, "the_cell's_moment_μB": 2, "moment_on_the_guest_μB": 1.87, "highest_filled_orbital": {"eV": 0.29, "percent_on_the_guest": 38}, "lowest_empty_orbital": {"eV": 7.59, "percent_on_the_guest": 76}}, "-2": {"nearest_atoms_Å": {"O": [2.16, 2.16, 2.16, 2.16, 2.26, 2.27, 2.73, 2.73]}, "guest_off_its_site_Å": 0.3, "largest_move_of_a_host_atom_Å": 0.21, "the_cell's_moment_μB": 3, "moment_on_the_guest_μB": 2.72, "highest_filled_orbital": {"eV": 3.45, "percent_on_the_guest": 83}, "lowest_empty_orbital": {"eV": 7.98, "percent_on_the_guest": 0}}, "-3": {"nearest_atoms_Å": {"O": [2.15, 2.16, 2.16, 2.16, 2.26, 2.28, 2.72, 2.74]}, "guest_off_its_site_Å": 0.3, "largest_move_of_a_host_atom_Å": 0.21, "the_cell's_moment_μB": 4, "moment_on_the_guest_μB": 2.72, "highest_filled_orbital": {"eV": 5.96, "percent_on_the_guest": 0}, "lowest_empty_orbital": {"eV": 8.03, "percent_on_the_guest": 0}}}}}, "structure": {"host": {"relaxed_in": "r²SCAN", "relaxed_by": "our DFT code", "origin_choice": 2, "cell": {"a": 6.623, "c": 5.988}, "sites": [["Zr", "4a", 0, 0.75, 0.125], ["Si", "4b", 0, 0.25, 0.375], ["O", "16h", 0, 0.066, 0.1958]], "starting_structure": "a measured one from the Crystallography Open Database"}, "defect_in_r²SCAN": {"supercell_vectors_Å": [[6.623, -6.623, 5.988], [6.623, 6.623, 5.988], [-6.623, -6.623, 5.988]], "the_16_nearest_atoms_from_the_guest_by_charge_Å": {"+1": [["O", 0.0, 1.93, 0.44], ["O", 1.94, -0.01, -0.43], ["O", -1.94, -0.01, -0.43], ["O", 0.0, -1.95, 0.43], ["O", 0.0, 1.17, -1.83], ["O", 1.18, -0.01, 1.83], ["O", -1.18, -0.01, 1.83], ["O", 0.0, -1.19, -1.83], ["Si", 0.0, -0.01, -2.96], ["Si", 0.0, -0.01, 2.96], ["Si", 0.0, 3.21, 1.49], ["Si", 3.22, -0.01, -1.49], ["Si", -3.22, -0.01, -1.49], ["Si", 0.0, -3.22, 1.49], ["Zr", 0.0, 3.31, -1.5], ["Zr", 3.31, -0.01, 1.51]], "0": [["O", 0.0, 2.01, 0.43], ["O", 2.02, 0.0, -0.42], ["O", 0.0, -2.02, 0.42], ["O", -2.02, 0.0, -0.42], ["O", 1.18, -0.01, 1.83], ["O", 0.0, 1.18, -1.83], ["O", -1.19, -0.01, 1.83], ["O", 0.0, -1.19, -1.83], ["Si", 0.0, 0.0, 2.95], ["Si", 0.0, 0.0, -2.95], ["Si", 0.0, 3.25, 1.48], ["Si", 0.0, -3.25, 1.48], ["Si", 3.25, 0.0, -1.49], ["Si", -3.25, 0.0, -1.49], ["Zr", 3.29, 0.0, 1.48], ["Zr", 0.0, 3.29, -1.48]], "-1": [["O", 0.0, 2.01, 0.28], ["O", 2.04, -0.12, -0.55], ["O", -2.04, -0.12, -0.55], ["O", 1.21, -0.08, 1.78], ["O", -1.21, -0.09, 1.78], ["O", 0.0, -2.16, 0.23], ["O", 0.0, 1.04, -2.01], ["O", 0.0, -1.48, -2.3], ["Si", 0.0, -0.09, 2.85], ["Si", 0.0, -0.13, -3.13], ["Si", 0.0, 3.22, 1.35], ["Zr", 3.28, -0.11, 1.33], ["Zr", -3.28, -0.11, 1.33], ["Zr", 0.0, 3.15, -1.63], ["Si", 0.0, -3.36, 1.32], ["Si", 3.25, -0.11, -1.63]], "-2": [["O", 0.0, 2.12, 0.1], ["O", 0.0, -2.12, 0.1], ["O", 1.26, 0.0, 1.74], ["O", -1.27, 0.0, 1.74], ["O", 2.1, 0.0, -0.71], ["O", -2.11, 0.0, -0.7], ["Si", -0.01, 0.0, 2.73], ["O", -0.01, 1.31, -2.4], ["O", -0.01, -1.32, -2.42], ["Si", 0.0, 0.0, -3.3], ["Zr", 3.26, 0.0, 1.16], ["Zr", -3.27, 0.0, 1.16], ["Si", 0.0, -3.31, 1.18], ["Si", 0.0, 3.31, 1.18], ["Zr", 0.0, 3.24, -1.79], ["Zr", 0.0, -3.24, -1.79]]}}}, "notes": {"on all the methods": ["Charges from +1 to −3 were calculated, in a supercell of 96 atoms whose images lie 11.1 Å apart. There, at one mean-value k-point, away from Γ, VASP relaxed 60 defect structures with PBEsol, and then, with r²SCAN, the best at each charge that the defect held. A relaxation stops, often at its first step in the second functional, once it is predicted to gain under 4 meV more in the first or 8 meV in the second (16 after its first step), and that gain is counted. One that runs out of steps may have up to 50 meV left. The size correction (after Kumagai and Oba) uses a static permittivity of 11.9 to 12.6 by axis. Of the structures in PBEsol, 24 began from random distortions, at charges of +1, 0, −1 and −2. Where PBEsol left other forms near the best there, the lowest few were relaxed in r²SCAN too. Last, eight in PBEsol began from the best structure of a nearby charge. That stage found no clearly lower state that is counted. Since the first supercell's size can decide between close structures, one more of them, at a charge of −2, was relaxed in r²SCAN in a larger one too. No clearly lower state came of that.", "Only the nearest neighbours are listed, so longer bonds may be left out.", "Every value leaves out spin–orbit coupling, which in r²SCAN hardly changes the host's gap.", "The host was relaxed with its symmetry kept. On a coarser k-mesh that both codes took, VASP's gap with the supercell's PAW files differs from our DFT code's in HSE06 by +0.007 eV (+0.1%), and in DD-RSH-CAM by +0.024 eV (+0.3%).", "DD-RSH-CAM's share of exact exchange comes from the electronic permittivity in r²SCAN, and wasn't made self-consistent. Fitted to the screening in the random-phase approximation on r²SCAN's bands, its inverse range is 1.47 Å⁻¹.", "The search can still miss a lower structure. In 91 settled defects of a random sample, twelve further random starting structures at each charge that they held lowered the least energy at some Fermi level by over 0.1 eV in 11, in r²SCAN's first supercell. The median of those falls was 0.4 eV (17% of the gap), and the largest 1.9 eV. Counting unstable charges too, 27 of 424 states fell by over 0.1 eV. This record's values include no such further random structures.", "To scale any error here, 0.1 eV is 1.6% of this crystal's gap in HSE06. The tests and other runs of ours that the methods' notes cite mostly used earlier builds of the programs."], "on r²SCAN": ["At a charge of −3, HSE06's search found another spin lower, by up to 3.02 eV. That may not have been run or counted in r²SCAN, so its energy there may be too high, and a level wrong or missing.", "Aligned by the mean electrostatic potential, HSE06's valence-band top lies 0.82 eV below r²SCAN's, and its conduction-band bottom 0.40 eV above r²SCAN's, whose gap is 5.23 eV with the supercell's settings. Unless it is said below, a deep level stays put while those edges move, so its depth changes by that edge's shift.", "With r²SCAN, VASP also relaxed the states that are stable or nearly so in a larger supercell, of 252 atoms whose images lie 14.5 Å apart, and corrected them likewise. That changed their energies by −0.04 eV at +1, −0.04 eV at 0, −0.01 eV at −1 and +0.05 eV at −2. The results include those changes, while the structures and the relaxation that follows a capture are the first cell's. Any other charge takes the change of the nearest one that was repeated. Counting from the valence-band top, the first cell alone gave (+1/0) at 1.79 eV; (0/−1) at 2.88 eV; (−1/−2) at 5.06 eV.", "At a charge of +1, it has 8 O at 1.98 to 2.18 Å, where Zr had 8 O at 2.14 to 2.27 Å. At a charge of 0, with one unpaired electron and 88% of the atoms' spin on one V, it has 8 O at 2.06 to 2.18 Å, where Zr had 8 O at 2.14 to 2.27 Å. At a charge of −1, with two unpaired electrons and 96% of the atoms' spin on one V, it has 7 O at 2.03 to 2.26 Å, where Zr had 8 O at 2.14 to 2.27 Å (of which 1 O is now 2.73 Å away). At a charge of −2, with three unpaired electrons and 96% of the atoms' spin on one V, it has 6 O at 2.12 to 2.23 Å, where Zr had 8 O at 2.14 to 2.27 Å (of which 2 O are now 2.75 Å away), and lies 0.3 Å off the site.", "At a charge of 0 the defect can capture an electron from the conduction-band bottom, which frees 3.54 eV. The atoms then move, by 2.5 amu^½ Å in mass-weighted distance, and give 1.21 eV to phonons, so the emission peaks at 2.33 eV. Of that relaxation, 0.35 eV is the correction for the cell's size, mostly for the ions' polarisation beyond it. The motion and its forces are only those within the cell. By the forces that set off that motion, the phonons' mean energy is 66 meV, and so the Huang–Rhys factor is 18. That makes the band 0.67 eV wide at half its height in the cold, and 0.72 eV at 300 K. The two states' parabolas cross 1.1 eV up, which is the classical barrier to capture without light. Any error in HSE06's gap passes into these energies. Stiff modes rule the phonons' mean energy, so the Huang–Rhys factor is a lower bound. This isn't the light of a transition within V's own d or f shells, which wasn't calculated. The electron is taken from its band's edge, though by this method it first traps itself in this crystal, by 0.57 eV, which would lower the zero-phonon line by as much. In our tests of an earlier version of this method in GaN, emission peaks were 0.15 to 0.9 eV too low, or 4 to 26% of its gap.", "Where V has a partly filled d or f shell, its levels are less sure, since r²SCAN misplaces such a shell.", "No formation energy is given at a charge of −3, where the spin that lay lowest in PBEsol had some of its charge in a band, so that the one that was kept may be an excited state.", "O₂ is taken as no richer than at 1000 K and 1 bar, and all else is at 0 K. With the Fermi level less than 1.60 eV below the conduction-band bottom its energy is below zero, so it would form until it had pushed the Fermi level back.", "HSE06 often makes so wide a gap too narrow, by a few tenths of an eV or, in the widest, by over 2 eV, so levels may lie further from one edge or both than is given, and one just inside the true gap may be missed. The edges' error also passes into the formation energies of charged states, and of those with a shallow or localised carrier.", "The chemical potentials rest on energies at 0 K in r²SCAN, by our DFT code, of the elements, the host and any competing phases, each relaxed within its symmetry and searched for lower magnetic states in small cells. Those phases were picked from lists of known and predicted crystals by earlier calculations and learned potentials' estimates, so one may have been missed. Unmeasured cells that seem to be only the host with a little of the guest weren't counted.", "The formation energy depends only on the difference between the two chemical potentials, and other pairs may give the same."], "on HSE06": ["Our DFT code then relaxed the perfect cell and six of the defect's structures in HSE06, on the same lattice. The perfect cell's atoms moved by up to 0.01 Å, which gained 0.01 eV, and the defect's structures were given the same moves beforehand. The valence-band top and the gap of 6.46 eV are HSE06's by our DFT code for the crystal's own cell, whose atoms were relaxed likewise, but on a k-mesh and with its symmetry kept. That widened the gap by 0.01 eV.", "At each structure's end our DFT code searched for a lower electronic state, with the net spin free. The atoms were held in that search, so it can miss a state that is lower only once they have moved. At a charge of −3 the state that counts is that search's, with four unpaired electrons, and lies 3.02 eV below the state with no net spin from which the search began, which is part of its gain on relaxing.", "With r²SCAN, VASP also relaxed the states that are stable or nearly so in a larger supercell, of 252 atoms whose images lie 14.5 Å apart, and corrected them likewise. That changed their energies by −0.04 eV at +1, −0.04 eV at 0, −0.01 eV at −1 and +0.05 eV at −2. HSE06 wasn't run in that cell, and its energies at those charges are given the same changes. Any other charge takes the change of the nearest one that was repeated.", "As the Fermi level rises through the gap, the defect's charge goes from +1 to 0, then −1, then −2. (+1/0) lies 1.09 eV above the valence-band top and 5.37 eV below the conduction-band bottom. (0/−1) lies 2.41 eV above the valence-band top and 4.05 eV below the conduction-band bottom. (−1/−2) lies 5.00 eV above the valence-band top and 1.45 eV below the conduction-band bottom.", "Counting from the valence-band top, the study from r²SCAN's energies, in HSE06's gap of 6.45 eV on r²SCAN's structure, has (+1/0) at 1.80 eV; (0/−1) at 2.91 eV; (−1/−2) at 5.12 eV.", "At a charge of +1, it has 8 O at 1.97 to 2.16 Å, where Zr had 8 O at 2.14 to 2.27 Å. At a charge of 0, with one unpaired electron and 88% of the atoms' spin on one V, it has 8 O at 2.06 to 2.17 Å, where Zr had 8 O at 2.14 to 2.27 Å. At a charge of −1, with two unpaired electrons and 93% of the atoms' spin on one V, it has 7 O at 2.02 to 2.26 Å, where Zr had 8 O at 2.14 to 2.27 Å (of which 1 O is now 2.74 Å away). At a charge of −2, with three unpaired electrons and 89% of the atoms' spin on one V, it has 6 O at 2.14 to 2.25 Å, where Zr had 8 O at 2.14 to 2.27 Å (of which 2 O are now 2.75 Å away), and lies 0.3 Å off the site.", "The defect's own relaxation in HSE06 gained 0.02 eV at +1, 0.00 eV at 0, 0.01 eV at −1, 0.01 eV at −2 and 3.06 eV at −3.", "At a charge of 0 the defect can capture an electron from the conduction-band bottom, which frees 4.05 eV. The atoms then move, by 2.5 amu^½ Å in mass-weighted distance, and give 1.35 eV to phonons, so the emission peaks at 2.70 eV. Of that relaxation, 0.37 eV is the correction for the cell's size, mostly for the ions' polarisation beyond it. The motion and its forces are only those within the cell. By the forces that set off that motion, the phonons' mean energy is 69 meV, and so the Huang–Rhys factor is 20. That makes the band 0.72 eV wide at half its height in the cold, and 0.77 eV at 300 K. The two states' parabolas cross 1.3 eV up, which is the classical barrier to capture without light. Any error in HSE06's gap passes into these energies. Stiff modes rule the phonons' mean energy, so the Huang–Rhys factor is a lower bound. This isn't the light of a transition within V's own d or f shells, which wasn't calculated. This hybrid's light, as it's calculated here, wasn't checked against measurement.", "Where V has a partly filled d or f shell, its levels are less sure, since its starting structures and spins come from semilocal functionals, and a hybrid too can misplace such a shell.", "HSE06 often makes so wide a gap too narrow, by a few tenths of an eV or, in the widest, by over 2 eV, so levels may lie further from one edge or both than is given, and one just inside the true gap may be missed."], "on DD-RSH-CAM": ["Our DFT code then relaxed the perfect cell and six of the defect's structures in DD-RSH-CAM, on the same lattice. The perfect cell's atoms moved by up to 0.01 Å, which gained 0.12 eV, and the defect's structures were given the same moves beforehand. The valence-band top and the gap of 8.00 eV are DD-RSH-CAM's by our DFT code for the crystal's own cell, whose atoms were relaxed likewise, but on a k-mesh and with its symmetry kept. That narrowed the gap by 0.01 eV. DD-RSH-CAM's share of exact exchange falls from 100% at short range to 26% at long range, which is the inverse of the crystal's electronic permittivity, and is half way between at 0.3 Å. Where a band edge is made of d levels whose shell isn't full, DD-RSH-CAM's gap can be far too wide: by 1 to 3 eV in the monoxides from MnO to NiO (Liu et al., 2020, J. Phys.: Condens. Matter 32, 015502). In our tests it is 0.7 eV too wide in TiO₂, whose shell is empty, and in LiCoO₂, whose cobalt has no moment, it is 6.5 eV where HSE06 gives 4.2.", "At each structure's end our DFT code searched for a lower electronic state, with the net spin free. The atoms were held in that search, so it can miss a state that is lower only once they have moved. At a charge of −3 the state that counts is that search's, with four unpaired electrons, and lies 4.22 eV below the state with no net spin from which the search began, which is part of its gain on relaxing.", "With r²SCAN, VASP also relaxed the states that are stable or nearly so in a larger supercell, of 252 atoms whose images lie 14.5 Å apart, and corrected them likewise. That changed their energies by −0.04 eV at +1, −0.04 eV at 0, −0.01 eV at −1 and +0.05 eV at −2. DD-RSH-CAM wasn't run in that cell, and its energies at those charges are given the same changes. Any other charge takes the change of the nearest one that was repeated.", "As the Fermi level rises through the gap, the defect's charge goes from +1 to 0, then −1, then −2, then −3. (+1/0) lies 1.03 eV above the valence-band top and 6.96 eV below the conduction-band bottom. (0/−1) lies 2.51 eV above the valence-band top and 5.49 eV below the conduction-band bottom. (−1/−2) lies 5.75 eV above the valence-band top and 2.25 eV below the conduction-band bottom. (−2/−3) lies 7.65 eV above the valence-band top and 0.34 eV below the conduction-band bottom.", "Counting from the valence-band top, the study from r²SCAN's energies, in HSE06's gap of 6.4 eV, has (+1/0) at 1.80 eV; (0/−1) at 2.91 eV; (−1/−2) at 5.12 eV. That puts (+1/0) 4.65 eV, (0/−1) 3.54 eV and (−1/−2) 1.33 eV below HSE06's conduction-band bottom.", "At a charge of +1, it has 8 O at 1.96 to 2.15 Å, where Zr had 8 O at 2.15 to 2.26 Å. At a charge of 0, with one unpaired electron and 88% of the atoms' spin on one V, it has 8 O at 2.07 to 2.16 Å, where Zr had 8 O at 2.15 to 2.26 Å. At a charge of −1, with two unpaired electrons and 93% of the atoms' spin on one V, it has 7 O at 2.02 to 2.26 Å, where Zr had 8 O at 2.15 to 2.26 Å (of which 1 O is now 2.72 Å away). At a charge of −2, with three unpaired electrons and 91% of the atoms' spin on one V, it has 6 O at 2.16 to 2.27 Å, where Zr had 8 O at 2.15 to 2.26 Å (of which 2 O are now 2.73 Å away), and lies 0.3 Å off the site. At a charge of −3, with four unpaired electrons and 68% of the atoms' spin on one V, it has 6 O at 2.15 to 2.28 Å, where Zr had 8 O at 2.15 to 2.26 Å (of which 2 O are now 2.73 Å away), and lies 0.3 Å off the site.", "The defect's own relaxation in DD-RSH-CAM gained 0.07 eV at +1, 0.01 eV at 0, 0.02 eV at −1, 0.04 eV at −2 and 4.32 eV at −3.", "At a charge of 0 the defect can capture an electron from the conduction-band bottom, which frees 5.49 eV. The atoms then move, by 2.6 amu^½ Å in mass-weighted distance, and give 1.47 eV to phonons, so the emission peaks at 4.02 eV. Of that relaxation, 0.39 eV is the correction for the cell's size, mostly for the ions' polarisation beyond it. The motion and its forces are only those within the cell. By the forces that set off that motion, the phonons' mean energy is 73 meV, and so the Huang–Rhys factor is 20. That makes the band 0.77 eV wide at half its height in the cold, and 0.82 eV at 300 K. The two states' parabolas cross 2.7 eV up, which is the classical barrier to capture without light. Any error in DD-RSH-CAM's gap passes into these energies. Stiff modes rule the phonons' mean energy, so the Huang–Rhys factor is a lower bound. This isn't the light of a transition within V's own d or f shells, which wasn't calculated. This hybrid's light, as it's calculated here, wasn't checked against measurement.", "Where V has a partly filled d or f shell, its levels are less sure, since its starting structures and spins come from semilocal functionals, and a hybrid too can misplace such a shell.", "In the study in r²SCAN, the last electron at a charge of −3 is bound hardly more deeply, if at all, than one that traps itself in the perfect crystal, which gains 0.57 eV with its self-interaction avoided. So it may belong or pass to the host, and that charge may not be stable."]}, "run_times": ["HSE06 single point, with a search for lower states, in our DFT code, 2 runs (96 atoms): 385 to 1,737 s each on 8 vCPUs (AMD EPYC, Intel Xeon).", "HSE06 relaxation, with a search for lower states, in our DFT code, 8 runs (96 atoms): 219 to 4,708 s each on 8 vCPUs (AMD EPYC, Intel Xeon).", "HSE06 band edges of the host in our DFT code (12 atoms): 14 s on 16 vCPUs (AMD EPYC).", "HSE06 relaxation of the host's own cell in our DFT code (12 atoms): 37 s on 8 vCPUs (Intel Xeon).", "HSE06 band edges of the host in our DFT code (12 atoms): 145 s on 8 vCPUs (Intel Xeon).", "DD-RSH-CAM single point, with a search for lower states, in our DFT code, 2 runs (96 atoms): 680 to 1,592 s each on 8 vCPUs (AMD EPYC).", "DD-RSH-CAM relaxation, with a search for lower states, in our DFT code, 8 runs (96 atoms): 500 to 22,306 s each on 8 vCPUs (AMD EPYC, Intel Xeon).", "DD-RSH-CAM band edges of the host in our DFT code (12 atoms): 18 s on 16 vCPUs (AMD EPYC).", "DD-RSH-CAM relaxation of the host's own cell in our DFT code (12 atoms): 68 s on 8 vCPUs (AMD EPYC).", "DD-RSH-CAM band edges of the host in our DFT code (12 atoms): 216 s on 8 vCPUs (Intel Xeon).", "HSE06 single point of a reference in our DFT code, 2 runs (1 to 2 atoms): 21 to 41 s each on 8 vCPUs (AMD EPYC).", "r²SCAN single point, with a search for lower states, in our DFT code, 5 runs (96 atoms): 43 to 156 s each on 8 vCPUs (AMD EPYC, Intel Xeon).", "r²SCAN single point of a reference in our DFT code, 2 runs (1 to 2 atoms): 3 to 8 s each on 8 vCPUs (AMD EPYC).", "G₀W₀ of the host in our DFT code (12 atoms): 8 s on 16 vCPUs (AMD EPYC).", "G₀W₀ of a doped supercell in our DFT code (96 atoms): 62 s on 16 vCPUs (AMD EPYC)."]}